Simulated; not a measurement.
{"formula": "Na2OsO5", "space_group": "Cc", "property": "elastic stiffness", "method": {"name": "r²SCAN, from the stresses under strains of about 1% with the atoms relaxed, at 0 K", "program": "dft", "known_error": "In our tests of r²SCAN on semiconductors and insulators without moments, the bulk modulus was typically 6% from the measured one (167 crystals), and the shear modulus 4%, mostly too high (57)."}, "notes": ["The constants are the independent ones, in Voigt's notation, with x along a and y in the plane of a and b.", "The first three moduli are a polycrystal's, as Hill's means of Reuss's and Voigt's bounds, and they give the sound speeds and the Debye temperature. The hydrostatic bulk modulus is a single crystal's, in the limit of zero pressure. The minimum conductivity is Cahill's estimate of what vibrations alone would carry in the same solid fully disordered, at high temperature, and isn't the crystal's.", "An elastically stable crystal can still have unstable vibrations.", "The values leave out spin–orbit coupling.", "The remaining notes are on the crystal's structure and ground state.", "The gap in r²SCAN is typically 20 to 30% too narrow, by our tests."], "values": {"bulk_modulus_GPa": 32.4, "shear_modulus_GPa": 13.6, "young_modulus_GPa": 35.9, "poisson_ratio": 0.32, "elastically_stable": true, "elastic_constants_GPa": {"C11": 67.3, "C12": 26.7, "C13": 25.7, "C22": 68.0, "C23": 16.9, "C33": 36.9, "C44": 12.1, "C55": 13.0, "C66": 17.1, "C15": 13.1, "C25": 3.9, "C35": -0.8, "C46": 3.2}, "density_g_per_cm3": 4.7, "hydrostatic_bulk_modulus_GPa": 30.2, "bulk_modulus_bounds_GPa": [30.2, 34.5], "shear_modulus_bounds_GPa": [12.0, 15.3], "universal_anisotropy_index": 1.5, "bulk_over_shear_modulus": 2.38, "young_moduli_along_x_y_z_GPa": [33.2, 55.7, 23.2], "linear_compressibilities_along_x_y_z_per_TPa": [5.6, 8.09, 19.3], "longitudinal_sound_speed_km_per_s": 3.28, "transverse_sound_speed_km_per_s": 1.7, "mean_sound_speed_km_per_s": 1.91, "debye_temperature_K": 236, "minimum_lattice_thermal_conductivity_W_per_m_K": 0.64}, "structure": {"cell": {"a": 11.593, "b": 5.406, "c": 7.939, "beta": 116.08}, "sites": [["Na", "4a", 0, 0.0062, 0], ["Na", "4a", 0.2219, 0.4691, 0.4804], ["Os", "4a", 0.3652, 0.0361, 0.2038], ["O", "4a", 0.0199, 0.3833, 0.8845], ["O", "4a", 0.2103, 0.1055, 0.6186], ["O", "4a", 0.3012, 0.289, 0.2839], ["O", "4a", 0.3644, 0.1723, 0.0036], ["O", "4a", 0.4293, 0.2663, 0.7031]], "relaxed_in": "r²SCAN", "starting_structure": "a calculated one from the Alexandria database"}, "ground_state": {"method": "r²SCAN", "program": "dft", "energy_above_hull_meV_per_atom": 0, "magnetic_order": "none"}, "run_times": {"this_property": ["r²SCAN relaxation in a fixed cell for the elastic constants, 5 runs (16 atoms, 100 k-points): from 9 s (5 steps) to 42 s (7 steps) on 16 vCPUs, summing to 2.1 min.", "r²SCAN relaxation in a fixed cell for the elastic constants, 4 runs (16 atoms, 100 k-points): from 29 s (5 steps) to 3.3 min (7 steps) on 4 vCPUs, summing to 5.3 min.", "Together these used 55 vCPU-minutes."]}}